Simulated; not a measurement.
{"formula": "Cs3Pb2PaO6", "space_group": "P-3m1", "property": "orbital make-up of the electronic states", "method": {"name": "r²SCAN, with Löwdin's projections of the states", "program": "our DFT code", "known_error": "In our tests on 61 crystals, our DFT code and VASP agreed within 0.05 eV on a centre and 1 point on a share nine times in ten, but another choice of orbitals often changes a share by 10 to 60% of itself, and typically moves a centre by 0.1 eV, or by 0.3 for an early metal's d and 0.7 for a metal's p."}, "notes": ["Our DFT code projects the states on free atoms' orbitals, made orthogonal by Löwdin's method, and our own script averages over energy, so counts and shares are approximate.", "A shell's centre is the mean energy of the middle 80% of its filled states, over all its element's atoms, and its marks are the means around their 10% and 90% points. Its count includes its share of the bonds, so a formally empty shell has one too.", "What a shell has below the lowest energy that is counted, as in the 2s bands of N, O and F, is left out, so its count can be short.", "Energies are from the valence-band top, and states are counted down to −12 eV, or −17 for Cs 5p and Pb 6s. A shell may have gaps between its marks, so its centre is a mean and needn't be a level. Weight in a distant band can pull a mark far out, and the centre too.", "In reality the 5f states of Pa are much changed by spin–orbit coupling and by correlation, which are left out, so their figures are only a rough guide.", "The shares of the highest filled and the lowest empty state are means over any states that are degenerate with them. Those within 0.3 eV can differ, since a flatter band nearby can outweigh that state.", "The rest of the states lies in shells that aren't named, such as most elements' outer s, or in no orbital, as between the atoms. Most metals' empty p shells aren't projected on, so their neighbours' counts and shares take in part of that weight.", "The empty d shell of Cs isn't projected on, so the other atoms' shares take in part of that weight.", "The d shell of Pa is wide enough to take in part of the neighbours' states, so its weight in the filled states can be too high.", "These states are calculated without spin–orbit coupling, which would split Cs 5p and Pb 6p.", "The remaining notes are on the crystal's structure and ground state.", "Few compounds of Pa have been made, so a missing competing phase is likelier than usual.", "Where empty 5f levels set the gap, that in r²SCAN can be far narrower than a hybrid functional's, and we haven't tested it against measurement.", "With spin–orbit coupling a gap in r²SCAN is usually too narrow, so it needn't be nearer the real one than the gap without."], "structure": {"cell": {"a": 6.372, "c": 7.892}, "sites": [["Cs", "1a", 0, 0, 0], ["Cs", "2d", "1/3", "2/3", 0.3365], ["Pb", "2d", "1/3", "2/3", 0.7992], ["Pa", "1b", 0, 0, 0.5], ["O", "6i", 0.1622, 0.8378, 0.6598]], "relaxed_in": "r²SCAN", "starting_structure": "a calculated one from the Alexandria database"}, "values": {"filled_shells": {"Cs 5p": {"electrons_per_atom": 5.9, "centre_eV": -7.33, "lower_mark_eV": -8.1, "upper_mark_eV": -6.3}, "Pb 6s": {"electrons_per_atom": 1.6, "centre_eV": -6.17, "lower_mark_eV": -8.4, "upper_mark_eV": -1.2}, "Pb 6p": {"electrons_per_atom": 1.4, "centre_eV": -2.11, "lower_mark_eV": -5.1, "upper_mark_eV": -0.5}, "Pa 6d": {"electrons_per_atom": 1.8, "centre_eV": -2.6, "lower_mark_eV": -5.8, "upper_mark_eV": -1.7}, "Pa 5f": {"electrons_per_atom": 1.5, "centre_eV": -1.57, "lower_mark_eV": -2.8, "upper_mark_eV": -0.7}, "O 2p": {"electrons_per_atom": 4.9, "centre_eV": -1.61, "lower_mark_eV": -3.7, "upper_mark_eV": -0.5}}, "shares_within_0.3_eV_of_the_valence_band_top_percent": {"O 2p": 66, "Pb 6p": 12, "Pb 6s": 8, "Pa 5f": 5, "Pa 6d": 1, "the rest": 8}, "shares_within_0.3_eV_of_the_conduction_band_bottom_percent": {"Pb 6p": 40, "Pa 5f": 15, "O 2p": 8, "Pb 6s": 3, "Pa 6d": 1, "the rest": 34}, "shares_of_the_highest_filled_state_percent": {"O 2p": 62, "Pb 6p": 14, "Pb 6s": 9, "Pa 5f": 6, "the rest": 8}, "shares_of_the_lowest_empty_state_percent": {"Pb 6p": 33, "Pa 5f": 27, "O 2p": 6, "Pb 6s": 4, "the rest": 31}}, "ground_state": {"method": "r²SCAN", "program": "our DFT code", "energy_above_hull_meV_per_atom": 0, "magnetic_order": "none"}, "notes_on_the_results": {"notes": ["The highest energy at which Cs 5p holds most of the states is −6.75 eV, with no empty range between that and the next filled states."]}, "run_times": {"this_property": ["Our DFT code, r²SCAN single point with density of states (12 atoms, 100 k-points, 700-point k-mesh for the density of states): 15 s on 16 vCPUs (AMD EPYC)."]}}